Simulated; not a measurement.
{"formula": "K2Er2NpSe6", "space_group": "C2/m", "property": "relaxed structure and formation energy", "method": {"name": "r²SCAN+rVV10", "program": "Our DFT code, and our DFT code for spin–orbit coupling", "known_error": "On compounds of Pa to Cm in our tests, with or without rVV10, it missed over 50 measured formation enthalpies by 0.07 to 0.08 eV per atom and 147 volumes by 2.2% on average."}, "notes": ["A learned potential took the relaxation's first steps, and DFT finished it. No distortion of lower symmetry was looked for, except any that an order of spins or orbitals brings, so the crystal may be unstable against one.", "The values with spin–orbit coupling rest on a further run, with no atom moved and the spins started along c. All the others leave it out. With Pa to Cm we haven't tested the coupling's effect on the formation energy against measurement, and it can differ much between functionals and between programs.", "The hull is built from a list of measured and predicted phases of these elements, in the same method. Most of those were relaxed by a learned potential and then loosely by DFT, which in a few left the potential's cell as it was.", "A label such as Se1 counts that element's sites, in the structure's order.", "Our list of phases has no other structure of this formula, so none was compared.", "Er is calculated as trivalent, with its 4f electrons held in the core, so their moment and levels are left out. Its PAW file is pslibrary's, regenerated with an added f projector that was set by agreement with VASP.", "A partly filled 5f shell has several states in r²SCAN, and a calculation can end in one that is up to 0.1 eV per atom above the lowest, with another gap and another ranking of the magnetic orders.", "The moments on neptunium are the spins alone, without the orbital moment, which opposes the spin and is usually as large or larger. The real moments on neptunium, and their order, may be quite different, or they may vanish.", "Neptunium has no stable isotope, so this crystal is radioactive.", "With spin–orbit coupling a gap in r²SCAN+rVV10 is usually too narrow, so it needn't be nearer the real one than the gap without.", "r²SCAN+rVV10 can choose the wrong magnetic order, or give one to a crystal that really has none."], "structure": {"cell": {"a": 7.103, "b": 12.312, "c": 8.036, "beta": 107.26}, "sites": [["K", "4g", 0, 0.1676, 0], ["Er", "4h", 0, 0.3334, 0.5], ["Np", "2c", 0, 0, 0.5], ["Se", "4i", 0.2647, 0, 0.2972], ["Se", "8j", 0.2344, 0.1662, 0.703]], "relaxed_in": "r²SCAN+rVV10", "before_relaxation": {"source": "a calculated one from the Alexandria database", "space_group": "C2/m", "cell": {"a": 7.172, "b": 12.422, "c": 8.218, "beta": 107.11}, "sites": [["K", "4g", 0, 0.1679, 0], ["Er", "4h", 0, 0.3333, 0.5], ["Np", "2c", 0, 0, 0.5], ["Se", "4i", 0.2637, 0, 0.301], ["Se", "8j", 0.2326, 0.1659, 0.6996]]}}, "values": {"formation_energy_eV_per_atom": -1.915, "energy_above_hull_meV_per_atom": 20, "band_gap_eV": 1.46, "gap_is_direct": true, "least_direct_gap_eV": 1.46, "density_g_per_cm3": 5.56, "volume_Å3_per_atom": 30.51, "magnetic_order_without_4f_moments": "antiferromagnetic", "kind_of_order_is_decided_in_this_method": true, "net_moment_without_4f_moments_μB_per_formula_unit": 0.0, "formation_energy_with_spin_orbit_eV_per_atom": -1.912, "band_gap_with_spin_orbit_eV": 1.29, "dimensions_of_bonding": 3, "is_polar": false, "nearest_neighbours_Å": {"Np–Se": 2.83, "Er–Se": 2.84, "K–Se": 3.28}, "neighbours": {"K": "6 Se (2 at 3.28 and 4 at 3.29 Å) [KSe₆ octahedron, angles 77 to 103°]", "Er": "6 Se at 2.84 Å [ErSe₆ octahedron]", "Np": "6 Se at 2.83 Å [NpSe₆ octahedron]", "Se1": "1 Np at 2.83 Å, 2 Er at 2.84 Å and 2 K at 3.29 Å", "Se2": "1 Np at 2.83 Å, 2 Er at 2.84 Å and 2 K at 3.28 and 3.29 Å"}, "lowest_mixture_of_other_formulas": [{"formula": "KErSe2", "space_group": "R-3m", "share_of_atoms": 0.727, "formation_energy_eV_per_atom": -2.045, "structure_is_by_analogy": true}, {"formula": "NpSe2", "space_group": "Pbcm", "share_of_atoms": 0.273, "formation_energy_eV_per_atom": -1.643, "structure_is_by_analogy": true}], "energy_above_that_mixture_meV_per_atom": 20}, "notes_on_the_results": {"notes": ["Through its 6 Se, Er shares edges with 3 Er and 3 Np. Through its 6 Se, Np shares edges with 6 Er. That count leaves out K.", "The formation energy is relative to bcc K, hcp Er (with weak ferromagnetic 5d moments in r²SCAN+rVV10; another order or stacking of that metal may lie slightly lower), α-Np and trigonal Se.", "Formation energies here have false steps from one lanthanide to the next. The energy above the hull mostly cancels these steps. These calculations overstate the lanthanides' contraction. In our r²SCAN tests against measured cells, insulators' volumes were typically 2% too large with Pr or Nd and 1 to 2% too small with Dy to Tm, against 0.5% too large with Y, La or Lu.", "The spins lie 7.1 Å or more apart and hardly couple, so they would be paramagnetic at all but the lowest temperatures.", "Its gap is called direct or indirect in the zone of the magnetic cell, which is twice as large as the crystal's primitive cell and folds its bands. r²SCAN puts the filled 5f levels of neptunium too high and the empty ones too low, so the real gap may be much wider than r²SCAN's.", "The earlier builds can't add it with PAW files that hold 4f electrons in the core. The runs started from the ground state's moments, but not from its filling of the f orbitals, and may have ended in another. The two runs' gaps are 1.36 eV with the coupling and 1.53 eV without it, and the gap that is given adds that change to the ground state's own. The run with the coupling was started afresh, and also from the state without it. The starts ended within 0.1 meV per atom of each other, and the first is given."]}, "run_times": {"relaxation_and_ground_state": ["The learned potential PET-OMat, first guess at the structure, which DFT may not use (11 atoms): 13 s on 4 vCPUs (AMD EPYC).", "Our DFT code, r²SCAN+rVV10 single point, 6 runs (11 atoms, spin-polarised): from 94 s (30 k-points, light settings) to 1.9 min (30 k-points) on 4 vCPUs (Intel Xeon), summing to 10 min.", "Our DFT code, r²SCAN+rVV10 single point, 8 runs (spin-polarised): from 36 s (22 atoms, 18 k-points, light settings) to 5.8 min (22 atoms, 72 k-points) on 16 vCPUs, summing to 18 min.", "Our DFT code, r²SCAN+rVV10 relaxation (11 atoms, 30 k-points, spin-polarised, 6 steps): 3.0 min on 16 vCPUs (Intel Xeon).", "Our DFT code, r²SCAN+rVV10 single point with band energies, 2 runs (22 atoms, 72 k-points, spin-polarised): 7.6 min (bands at 100 k-points) and 10 min (bands at 45 k-points) on 16 vCPUs (Intel Xeon).", "Our DFT code, r²SCAN+rVV10 single point with band energies (22 atoms, 12 k-points, bands at 12 k-points, spin-polarised): 2.0 min on 16 vCPUs (Intel Xeon).", "Our DFT code, r²SCAN+rVV10+SOC single point with band energies, 2 runs (22 atoms, 12 k-points, bands at 12 k-points, with a search for the band edges over many further k-points): 5.2 min and 7.8 min (after an SCF without the coupling) on 16 vCPUs (Intel Xeon).", "Together these used 15 vCPU-hours."]}}